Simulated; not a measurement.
{"formula": "La2CuIn", "space_group": "Fm-3m", "property": "orbital make-up of the electronic states", "method": {"name": "r²SCAN, with Löwdin's projections of the states", "program": "our DFT code", "known_error": "In our tests on 61 crystals, our DFT code and VASP agreed within 0.05 eV on a centre and 1 point on a share nine times in ten, but another choice of orbitals often changes a share by 10 to 60% of itself, and typically moves a centre by 0.1 eV, or by 0.3 for an early metal's d and 0.7 for a metal's p."}, "notes": ["Our DFT code projects the states on free atoms' orbitals, made orthogonal by Löwdin's method, and our own script averages over energy, so counts and shares are approximate.", "A shell's centre is the mean energy of the middle 80% of its filled states, over all its element's atoms, and its marks are the means around their 10% and 90% points. Its count includes its share of the bonds, so a formally empty shell has one too.", "Energies are from the Fermi level, and states are counted down to −12 eV, or −17 for La 5d, In 5s and In 5p. A shell may have gaps between its marks, so its centre is a mean and needn't be a level. Weight in a distant band can pull a mark far out, and the centre too.", "Densities of states are of both spins, and are converged to about 5%, except beside narrow peaks and in dips. Those at the Fermi level are averaged over about 0.1 eV, so beside a steep edge they take in its tail.", "The rest of the states lies in shells that aren't named, such as most elements' outer s, or in no orbital, as between the atoms. Most metals' empty p shells aren't projected on, so their neighbours' counts and shares take in part of that weight.", "The d shell of La is wide enough to take in part of the neighbours' states, so its weight in the filled states and at the Fermi level can be too high.", "The f shell of La is empty in the free atom, so its count is mixed in from other states, and its weight in the filled states and at the Fermi level depends much on the projection.", "These states are calculated without spin–orbit coupling, which would split In 5p."], "caution": "The crystal's structure or ground state is in some doubt; see the notes after the results.", "structure": {"cell": {"a": 7.688}, "sites": [["La", "8c", 0.25, 0.25, 0.25], ["Cu", "4a", 0, 0, 0], ["In", "4b", 0.5, 0.5, 0.5]], "relaxed_in": "r²SCAN", "starting_structure": "a calculated one from the Alexandria database"}, "values": {"filled_shells": {"La 5d": {"electrons_per_atom": 2.1, "centre_eV": -1.74, "lower_mark_eV": -4.5, "upper_mark_eV": -0.3}, "La 4f": {"electrons_per_atom": 0.1, "centre_eV": -1.06, "lower_mark_eV": -3.0, "upper_mark_eV": -0.1}, "Cu 3d": {"electrons_per_atom": 9.7, "centre_eV": -2.58, "lower_mark_eV": -2.7, "upper_mark_eV": -2.3}, "In 5s": {"electrons_per_atom": 1.2, "centre_eV": -5.41, "lower_mark_eV": -5.9, "upper_mark_eV": -3.8}, "In 5p": {"electrons_per_atom": 2.3, "centre_eV": -1.26, "lower_mark_eV": -3.1, "upper_mark_eV": -0.2}}, "states_at_the_fermi_level_per_eV_per_atom": 0.88, "mean_states_per_eV_per_atom_in_ranges_from_the_fermi_level": {"−1.5 to 0 eV": 0.83, "−0.3 to 0 eV": 0.79, "0 to 0.3 eV": 0.98, "0 to 1.5 eV": 1.13}, "shares_at_the_fermi_level_percent": {"La 5d": 63, "In 5p": 19, "Cu 3d": 5, "La 4f": 5, "In 5s": 1, "the rest": 6}, "states_at_the_fermi_level_per_eV_per_atom_of_its_element": {"La 5d": 1.11, "La 4f": 0.092, "Cu 3d": 0.19, "In 5s": 0.029, "In 5p": 0.68}}, "ground_state": {"method": "r²SCAN", "program": "our DFT code", "energy_above_hull_meV_per_atom": 109, "magnetic_order": "ferromagnetic", "kind_of_order_is_decided_in_this_method": false}, "notes_on_the_results": {"notes": ["Within 1.5 eV of the Fermi level the density of states, per eV and atom and averaged over about 0.1 eV, is highest (2.09) at the upper end of that range. Within 1.5 eV of the Fermi level it is lowest (0.41) at +0.65 eV.", "The remaining notes are on the crystal's structure and ground state.", "DFT often gives a metal weak moments that the real one lacks, so this one's may not be real."]}, "run_times": {"this_property": ["Our DFT code, r²SCAN single point with density of states (4 atoms, 8×8×8 k-mesh, 15×15×15 k-mesh for the density of states, spin-polarised): 53 s on 4 vCPUs (Intel Xeon)."]}}